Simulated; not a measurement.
{"formula": "Bi4V2O11", "space_group": "Cm", "property": "point defect", "of": {"defect": "Ce on Bi's site", "site": ["Bi", "4b", 0, 0.1612, 0]}, "method": {"name": "r²SCAN supercell at one k-point, searched from several starting structures in PBEsol, relaxed in VASP, given its energies by single points in our DFT code, corrected for its size, and set against HSE06's band edges", "program": "VASP 6.6.1 for the supercells' structures, with our DFT code for their energies, our DFT code for the band edges and the permittivity, and pydefect 0.10.1 for the correction", "known_error": "Levels of a 4f shell weren't checked against measurement, but in r²SCAN Eu's lay 1.1 and 2.9 eV nearer the valence band, in two crystals, than an empirical model of spectra puts them; formation energies were 0.5 eV off for Schottky and Frenkel pairs, nearly all in halides, and a like calculation of neutral oxygen vacancies was 0.8 eV off. All those tests but the oxygen vacancies' had VASP's energies for the supercells, and not our DFT code's. The cells weren't relaxed again in our DFT code, which would usually change the energies only slightly. A capture's relaxation and emission peak are more sensitive to that."}, "notes": ["Those differ slightly, which adds to the error of any difference between the runs, and can by itself fail a check.", "Where Ce has a partly filled d or f shell, its levels are less sure, since r²SCAN misplaces such a shell. Spin–orbit coupling is left out, though it is strong in the f shell of Ce.", "The remaining notes are on the crystal's structure and ground state.", "With spin–orbit coupling a gap in r²SCAN is usually too narrow, so it needn't be nearer the real one than the gap without."], "caution": "Some of these results are doubtful; see the notes after them.", "structure": {"cell": {"a": 5.68, "b": 15.153, "c": 5.63, "beta": 92.21}, "sites": [["Bi", "4b", 0, 0.1612, 0], ["Bi", "4b", 0.0706, 0.3238, 0.4774], ["V", "2a", 0.0725, 0, 0.5125], ["V", "2a", 0.502, 0, 0.9422], ["O", "2a", 0.2795, 0, 0.119], ["O", "2a", 0.3731, 0, 0.6435], ["O", "2a", 0.9185, 0, 0.7546], ["O", "4b", 0.132, 0.3988, -0.0022], ["O", "4b", 0.3007, 0.2471, 0.2246], ["O", "4b", 0.3202, 0.2501, 0.7071], ["O", "4b", 0.4914, 0.4023, 0.3817]], "relaxed_in": "r²SCAN", "starting_structure": "a calculated one from the Alexandria database"}, "values": {"host_band_gap_eV": 3.69, "stable_charges": [1, 0, -1], "transition_levels": [{"charges": "+1/0", "above_valence_band_eV": 2.1, "below_conduction_band_eV": 1.6}, {"charges": "0/-1", "above_valence_band_eV": 3.03, "below_conduction_band_eV": 0.67}], "formation_energy_with_fermi_level_at_valence_band_top_eV": {"+1": -1.32, "0": 0.78, "-1": 3.81}, "formation_energy_with_fermi_level_in_mid_gap_eV": 0.53, "growth_for_these_energies": {"favours_the_defect": "most", "chemical_potentials_from_elements_at_0_K_eV": {"Ce": -7.75, "Bi": -0.7}, "in_equilibrium_with": ["the phases into which the crystal would decompose, in its place", "solid BiVO₄ from the Materials Project", "solid Bi₂₄V₂O₄₁ from the Materials Project", "solid CeO₂ from the Materials Project", "solid Bi₆V₃O₁₆ from the Materials Project"]}, "unpaired_electrons": {"+1": 0, "0": 1, "-1": 2}, "capture_of_a_carrier": {"charge_before": 0, "captures": "hole", "zero_phonon_line_eV": 2.1, "relaxation_energy_eV": 0.71, "mean_phonon_energy_meV": 57, "huang_rhys_factor": null, "classical_barrier_to_nonradiative_capture_eV": 0.67, "emission_peak_if_radiative_eV": 1.38, "emission_width_at_300_K_eV": 0.53}}, "ground_state": {"method": "r²SCAN", "program": "our DFT code", "energy_above_hull_meV_per_atom": 17, "magnetic_order": "none"}, "notes_on_the_results": {"notes": ["The perfect crystal gains by a distortion that a defect or a carrier set off in another calculation, so it is probably unstable at 0 K, and these numbers are for the undistorted form.", "Charges from +1 to −1 were calculated, in a supercell of 68 atoms whose images lie 9.9 Å apart. There, at one mean-value k-point, away from Γ, VASP relaxed 13 defect structures with PBEsol, and then, with r²SCAN, the best at each charge that the defect held. A relaxation stops, often at its first step in the second functional, once it is predicted to gain under 4 meV more in the first or 8 meV in the second, and that gain is counted. One that runs out of steps may have up to 50 meV left. The size correction (after Kumagai and Oba) uses a static permittivity of 29 to 44 by axis. Of two sites it is on the one that is lowest at a charge of +1, by 0.26 eV in PBEsol. Its other charges were started only there, and on another site its levels may differ.", "Aligned by the mean electrostatic potential, HSE06's valence-band top lies 0.49 eV below r²SCAN's, and its conduction-band bottom 0.40 eV above r²SCAN's, whose gap is 2.80 eV with the supercell's settings. These values leave out spin–orbit coupling, which narrows the ground state's gap by 0.18 eV. Unless it is said below, a deep level stays put while those edges move, so its depth changes by that edge's shift.", "The formation energies and levels are from single points in our DFT code with r²SCAN, at the same k-point, on the structures that VASP relaxed: the perfect cell's and the defect's at charges of +1, 0 and −1. The elements' energies are our DFT code's too, as the chemical potentials are. The structures, the spins, the orbitals that decide which states count and the relaxation that follows a capture are VASP's. So are r²SCAN's own gap and band edges above, and the energy by which the perfect crystal traps a carrier, which therefore compares only roughly with the energies here.", "At a charge of +1, it has 8 O at 2.26 to 2.61 Å, where Bi had 5 O at 2.22 to 2.46 Å. At a charge of 0, with one unpaired electron and 83% of the atoms' spin on one Ce, it has 8 O at 2.41 to 2.66 Å, where Bi had 6 O at 2.22 to 2.84 Å. At a charge of −1, with two unpaired electrons and 85% of the atoms' spin on one Ce and two V, it has 8 O at 2.25 to 2.69 Å, where Bi had 6 O at 2.22 to 2.84 Å.", "A known phase that wasn't calculated might rule that growth out. These energies put the crystal 7 meV per atom above its competing phases of other formulas, which is within the functional's error, so it is taken as level with them, which narrows the chemical potentials' range or fixes them.", "At a charge of 0 the defect can capture a hole from the valence-band top, which frees 2.10 eV. The atoms then move, by 5.7 amu^½ Å in mass-weighted distance, and give 0.71 eV to phonons, so the emission peaks at 1.38 eV. Of that relaxation, 0.28 eV is the correction for the cell's size, mostly for the ions' polarisation beyond it. The motion and its forces are only those within the cell. By the forces that set off that motion, the phonons' mean energy is 57 meV, and so the Huang–Rhys factor is 13. That makes the band 0.47 eV wide at half its height in the cold, and 0.53 eV at 300 K. The two states' parabolas cross 0.67 eV up, which is the classical barrier to capture without light. Any error in HSE06's gap passes into these energies. Stiff modes rule the phonons' mean energy, and far softer ones the atoms' motion, so that Huang–Rhys factor can't be trusted. This isn't the light of a transition within Ce's own d or f shells, which wasn't calculated. The hole is taken from its band's edge, though by this method it first traps itself in this crystal, by 0.38 eV, which would lower the zero-phonon line by as much. In our tests in GaN, this method's emission peaks were 0.15 to 0.9 eV too low.", "O₂ is taken as no richer than at 1000 K and 1 bar, and all else is at 0 K. With the Fermi level less than 1.32 eV above the valence-band top its energy is below zero, so it would form until it had pushed the Fermi level back.", "By this method, the last electron at a charge of −1 is bound hardly more deeply, if at all, than one that traps itself in the perfect crystal, which gains at least 0.67 eV with its self-interaction avoided. So it may belong or pass to the host, and that charge may not be stable. Each charge's spin was chosen at a k-point that splits degenerate levels, and in PBEsol unless another came close there, so a higher one may be the true one. Only the nearest neighbours are listed, so longer bonds may be left out. In such a compound of Bi and V, HSE06's gap may be too wide as well as too narrow, and the levels' depths err with it. The edges' error also passes into the formation energies of charged states, and of those with a shallow or localised carrier.", "The remaining notes are on the crystal's structure and ground state.", "The crystal's relaxation moved far from the starting structure.", "Such an estimate is often off by about 10 meV per atom. The estimate rests on a structure that a learned potential relaxed, and DFT didn't.", "Another structure of this formula, one from the Materials Project in space group P2_1/c, lies 11 meV per atom below the crystal.", "Without spin–orbit coupling, a wide gap in r²SCAN of an oxide of Bi is typically within about 10% of the measured edge of absorption."]}, "run_times": {"this_property": ["Our DFT code, r²SCAN single point (17 atoms, 36 k-points): 12 s on 4 vCPUs (AMD EPYC).", "Our DFT code, HSE06 single point with band energies (17 atoms, 36 k-points, bands at 4 k-points): 94 s on 16 vCPUs (AMD EPYC).", "Our DFT code, r²SCAN single point with band energies (17 atoms, 90 k-points, bands at 4 k-points): 34 s on 4 vCPUs (AMD EPYC).", "Our DFT code, r²SCAN DFPT Γ-point phonons, permittivity and Born charges with their ground state (17 atoms, 75 k-points, further k-points of its own for the field's response): 86 s on 16 vCPUs (AMD EPYC).", "pydefect, finite-size charge corrections, 14 runs: 2 to 3 s each on 4 vCPUs (AMD EPYC), summing to 30 s.", "Our DFT code, r²SCAN single point, 3 runs (68 atoms, 1 k-point): from 68 s to 10 min (spin-polarised, charged cell) on 4 vCPUs (Intel Xeon), summing to 14 min.", "Our DFT code, r²SCAN single point (68 atoms, 1 k-point, spin-polarised): 7.2 min on 16 vCPUs (Intel Xeon).", "Its runs, timed or not, include those on the perfect crystal, and any on an element, but not those behind its hull of competing phases."]}}